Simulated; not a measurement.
{"formula": "KCuHfTe2S", "space_group": "Cmcm", "property": "Bader charges", "method": {"name": "r²SCAN+rVV10, with Bader's analysis of the density", "program": "our DFT code", "known_error": "In our tests on over 100 crystals, our DFT code's and VASP's mean charges of an element differed by 0.01 e in the median, and by about 0.3 e at most, in perchlorates, where our DFT code's match a calculation with all the electrons."}, "notes": ["A Bader charge is not an oxidation state: in a salt it's usually smaller, and in an alloy it also counts how the atoms share the space.", "Our own script averages the atoms' charges, and gives any maximum of the density on a bond between two like atoms of a non-metal or metalloid to those atoms.", "The values leave out spin–orbit coupling.", "The remaining notes are on the crystal's structure and ground state.", "The ground state's two gaps alone don't show whether spin–orbit coupling has inverted the bands.", "r²SCAN+rVV10 puts Cu's and Ag's filled d levels too high, so such a compound's gap is typically 0.6 to 1.1 eV too narrow, and can close."], "values": {"mean_charges_e": {"K": 0.8, "Cu": 0.31, "Hf": 1.97, "Te": -0.95, "S": -1.18}, "mean_basin_volumes_Å3": {"K": 20.5, "Cu": 13.7, "Hf": 14.0, "Te": 39.3, "S": 25.9}}, "structure": {"cell": {"a": 3.983, "b": 15.179, "c": 10.107}, "sites": [["K", "4c", 0, 0.2738, 0.25], ["Cu", "4c", 0, 0.528, 0.25], ["Hf", "4a", 0, 0, 0], ["Te", "8f", 0, 0.3669, 0.5502], ["S", "4c", 0, 0.9488, 0.25]], "relaxed_in": "r²SCAN+rVV10", "starting_structure": "a calculated one from the Open Quantum Materials Database"}, "ground_state": {"method": "r²SCAN+rVV10", "program": "our DFT code", "energy_above_hull_meV_per_atom": 28, "magnetic_order": "none"}, "run_times": {"this_property": ["Our DFT code, r²SCAN+rVV10 single point with Bader charges (12 atoms, 120 k-points): 50 s on 4 vCPUs (Intel Xeon)."]}}